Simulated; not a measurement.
{"material": "amorphous La₀.₆Ca₀.₄O₁.₃ on Ge", "family": "amorphous insulators on silicon, germanium and other cubic channels", "design": {"channel": "Ge", "host": "La", "guest": "Ca", "share": 0.4, "nitrogen": 0}, "what": "one cell of amorphous La₀.₆Ca₀.₄O₁.₃", "formula": "Ca17La26O56", "method": "Quenched from the melt with the learned potential PET-MAD, which also gave the vibrations, and relaxed with its cell in r²SCAN (our DFT code). The gap with vibrations is from one snapshot, so its difference from the gap at rest is noisy. A gap is at Γ. It passes over one filled level for every 20 anions, and up to as many empty ones that are spread over fewer than ten atoms. The optical permittivity is from r²SCAN in VASP.", "check_against_measurements": {"summary": "This method failed its check, against internal photoemission from one group on 12 channels and photoemission from seven groups on silicon. Between channels, a change in the insulator's conduction edge over the channel's valence edge was 0.68 eV off (root mean square), where 0.5 was allowed and predicting no change gives 0.70. A change of insulator was 0.69 eV off for electrons, against 0.64, and 0.87 for holes, against 0.92. Without silica, both were about twice as far off as predicting no change. Against internal photoemission, the conduction edges of insulators other than silica lay 0.5 eV too low on silicon, on average, and 0.5 eV too high on germanium. Barriers for holes were 0.7 eV too high on average, and Al₂O₃'s and HfO₂'s on silicon 0.9 to 2.3 eV too high. Nine of the alloy channels weren't compared, SiGe among them. The channel's gap, which the barrier for electrons subtracts, is unchecked, as are the density, the permittivity and the bonds.", "properties": {}}, "caveats": ["By our own rule, a cell is partly crystallised if its cations' strongest Bragg peak is over half a perfect crystal's. Glassy ones have 0.15 to 0.4 of it, and some lie between.", "The hybrid's gaps of these glasses can miss those of real films by about 2 eV either way. Silica's is 9.9 eV against a measured 8.9 (Afanas'ev and Stesmans, 2000)."], "quench_ps": 13.8, "partly_crystallised": false, "density_g_cm3": 4.863, "optical_permittivity_zz": 3.74, "gap_ev": {"r2scan": 3.344, "hse06": 4.323, "dielectric_dependent_pbe0": 5.202, "dielectric_dependent_pbe0_with_vibrations": 4.85}, "cations": {"Ca": {"anions_around": 5.0, "median_bond_angstrom": 2.317}, "La": {"anions_around": 5.962, "median_bond_angstrom": 2.417}}, "largest_force_left_ev_angstrom": 0.022, "structure_from_learned_potential": {"lattice_angstrom": [[12.035, 0.0, 0.0], [0.0, 12.035, 0.0], [0.0, 0.0, 12.035]], "sites_fractional": [["O", 0.6002, 0.4099, 0.6359], ["Ca", 0.7375, 0.556, 0.5211], ["Ca", 0.4836, 0.1119, 0.5512], ["Ca", 0.7179, 0.3146, 0.002], ["O", 0.6719, 0.9016, 0.8618], ["O", 0.8801, 0.962, 0.34], ["La", 0.8112, 0.8064, 0.762], ["Ca", 0.1147, 0.8398, 0.2364], ["Ca", 0.7189, 0.2573, 0.2918], ["La", 0.2267, 0.3668, 0.9196], ["O", 0.3522, 0.9485, 0.859], ["O", 0.1547, 0.0024, 0.331], ["Ca", 0.9986, 0.1027, 0.3311], ["La", 0.7803, 0.8056, 0.2972], ["O", 0.7094, 0.4063, 0.4054], ["O", 0.7686, 0.6838, 0.1322], ["O", 0.0748, 0.7604, 0.7325], ["O", 0.3746, 0.0795, 0.3894], ["La", 0.2663, 0.8185, 0.7305], ["O", 0.8149, 0.4199, 0.1302], ["La", 0.5094, 0.2862, 0.7961], ["Ca", 0.5204, 0.988, 0.7906], ["O", 0.079, 0.1667, 0.1656], ["O", 0.1332, 0.7841, 0.4243], ["O", 0.8804, 0.8884, 0.6052], ["La", 0.9426, 0.3002, 0.7866], ["O", 0.6216, 0.1179, 0.6792], ["La", 0.4364, 0.5947, 0.901], ["O", 0.8827, 0.4728, 0.8641], ["Ca", 0.005, 0.0005, 0.6866], ["O", 0.331, 0.4926, 0.0298], ["O", 0.5771, 0.442, 0.9316], ["La", 0.9003, 0.5797, 0.0351], ["O", 0.2541, 0.7262, 0.9091], ["La", 0.9759, 0.4136, 0.4466], ["O", 0.3724, 0.2056, 0.6706], ["O", 0.3153, 0.5493, 0.2958], ["Ca", 0.4574, 0.5366, 0.6326], ["O", 0.2772, 0.7555, 0.1856], ["La", 0.0047, 0.5741, 0.7308], ["O", 0.4202, 0.0088, 0.1465], ["La", 0.3403, 0.8643, 0.0331], ["La", 0.2429, 0.3425, 0.6291], ["O", 0.0914, 0.4512, 0.2753], ["La", 0.7271, 0.2697, 0.5832], ["O", 0.8736, 0.4042, 0.6157], ["Ca", 0.7333, 0.5327, 0.2531], ["O", 0.6096, 0.8463, 0.2081], ["O", 0.0415, 0.7077, 0.1037], ["Ca", 0.6524, 0.7969, 0.0333], ["O", 0.1323, 0.304, 0.4729], ["O", 0.9082, 0.2661, 0.326], ["La", 0.4604, 0.6955, 0.243], ["O", 0.0705, 0.5662, 0.5404], ["O", 0.36, 0.4422, 0.775], ["O", 0.08, 0.4543, 0.0294], ["O", 0.8398, 0.6451, 0.3923], ["O", 0.3619, 0.229, 0.92], ["O", 0.6462, 0.1408, 0.4284], ["Ca", 0.481, 0.4041, 0.1145], ["O", 0.5499, 0.5247, 0.2348], ["O", 0.8776, 0.2041, 0.9677], ["O", 0.3451, 0.6947, 0.6035], ["O", 0.6582, 0.8823, 0.4415], ["O", 0.6069, 0.2604, 0.142], ["La", 0.5353, 0.9878, 0.3137], ["La", 0.2571, 0.367, 0.3319], ["La", 0.2352, 0.6306, 0.46], ["La", 0.756, 0.0944, 0.8306], ["O", 0.1091, 0.4082, 0.7574], ["Ca", 0.4803, 0.1587, 0.0533], ["La", 0.7082, 0.4991, 0.7823], ["O", 0.5653, 0.6392, 0.7547], ["Ca", 0.9679, 0.7403, 0.5158], ["O", 0.483, 0.7243, 0.0392], ["Ca", 0.5239, 0.45, 0.403], ["O", 0.8751, 0.1433, 0.6632], ["Ca", 0.2705, 0.1019, 0.7919], ["La", 0.1932, 0.5816, 0.1365], ["O", 0.1503, 0.9413, 0.0637], ["La", 0.2654, 0.9422, 0.4744], ["O", 0.5593, 0.6117, 0.4763], ["O", 0.83, 0.6404, 0.6631], ["O", 0.3479, 0.2762, 0.1908], ["O", 0.9424, 0.9568, 0.8621], ["O", 0.3502, 0.4361, 0.4997], ["O", 0.1868, 0.9857, 0.6553], ["La", 0.2634, 0.1001, 0.2124], ["O", 0.9045, 0.704, 0.8917], ["O", 0.7336, 0.2987, 0.7948], ["O", 0.4229, 0.8337, 0.3912], ["La", 0.0288, 0.085, 0.9916], ["La", 0.0647, 0.8026, 0.9337], ["Ca", 0.7787, 0.0077, 0.5008], ["O", 0.5907, 0.142, 0.9095], ["La", 0.5297, 0.7865, 0.5497], ["O", 0.4338, 0.9383, 0.6232], ["O", 0.1112, 0.1863, 0.8552], ["La", 0.985, 0.3339, 0.1534]]}, "structure_after_r2scan": {"lattice_angstrom": [[11.896, -0.093, -0.191], [-0.093, 12.247, -0.275], [-0.191, -0.275, 12.172]], "sites_fractional": [["O", 0.6073, 0.4214, 0.6431], ["Ca", 0.7353, 0.5548, 0.5268], ["Ca", 0.4757, 0.125, 0.5455], ["Ca", 0.7148, 0.311, 0.0034], ["O", 0.6702, 0.925, 0.7684], ["O", 0.8728, 0.9694, 0.3455], ["La", 0.8177, 0.8078, 0.7563], ["Ca", 0.1237, 0.8326, 0.2337], ["Ca", 0.7108, 0.2506, 0.2983], ["La", 0.2295, 0.361, 0.916], ["O", 0.3485, 0.9448, 0.8538], ["O", 0.1521, 0.9978, 0.3265], ["Ca", 0.998, 0.1044, 0.3272], ["La", 0.7847, 0.8015, 0.3182], ["O", 0.704, 0.4042, 0.4072], ["O", 0.7756, 0.6729, 0.1598], ["O", 0.0528, 0.7491, 0.7461], ["O", 0.376, 0.0743, 0.3865], ["La", 0.2514, 0.8123, 0.7337], ["O", 0.8201, 0.4276, 0.1216], ["La", 0.5081, 0.2913, 0.7971], ["Ca", 0.508, 0.0048, 0.7764], ["O", 0.083, 0.1649, 0.1658], ["O", 0.1392, 0.7774, 0.4204], ["O", 0.8936, 0.8862, 0.5996], ["La", 0.9435, 0.3044, 0.7983], ["O", 0.6042, 0.1531, 0.6812], ["La", 0.433, 0.5923, 0.9042], ["O", 0.8984, 0.4894, 0.8617], ["Ca", 0.0042, 0.0118, 0.6911], ["O", 0.3319, 0.4899, 0.0299], ["O", 0.5751, 0.4413, 0.9367], ["La", 0.8978, 0.5828, 0.0401], ["O", 0.2476, 0.7282, 0.9066], ["La", 0.9725, 0.4138, 0.4366], ["O", 0.3582, 0.2072, 0.6664], ["O", 0.3263, 0.5425, 0.294], ["Ca", 0.4611, 0.5408, 0.636], ["O", 0.2842, 0.7507, 0.1795], ["La", 0.0049, 0.5594, 0.7152], ["O", 0.4241, 0.009, 0.1456], ["La", 0.3446, 0.8608, 0.0282], ["La", 0.2403, 0.346, 0.6218], ["O", 0.0895, 0.4539, 0.2741], ["La", 0.7246, 0.2788, 0.5847], ["O", 0.8857, 0.4042, 0.612], ["Ca", 0.741, 0.5246, 0.2595], ["O", 0.621, 0.8426, 0.2143], ["O", 0.0475, 0.6996, 0.1033], ["Ca", 0.6753, 0.7719, 0.0479], ["O", 0.129, 0.3014, 0.459], ["O", 0.9023, 0.2659, 0.3161], ["La", 0.4666, 0.6969, 0.2395], ["O", 0.0836, 0.5623, 0.5371], ["O", 0.3628, 0.4404, 0.7724], ["O", 0.0856, 0.4365, 0.0294], ["O", 0.8455, 0.6387, 0.4069], ["O", 0.3626, 0.2243, 0.9152], ["O", 0.6463, 0.1385, 0.4327], ["Ca", 0.4812, 0.4052, 0.1163], ["O", 0.5567, 0.5306, 0.2348], ["O", 0.8881, 0.2098, 0.9727], ["O", 0.3456, 0.7002, 0.6089], ["O", 0.6589, 0.8821, 0.4493], ["O", 0.6069, 0.2665, 0.1428], ["La", 0.5398, 0.9811, 0.3205], ["La", 0.2529, 0.3645, 0.3267], ["La", 0.2467, 0.6283, 0.4544], ["La", 0.7516, 0.1005, 0.8174], ["O", 0.112, 0.4012, 0.7572], ["Ca", 0.4797, 0.1565, 0.0521], ["La", 0.7088, 0.5092, 0.7959], ["O", 0.5622, 0.6359, 0.7732], ["Ca", 0.9819, 0.7388, 0.5201], ["O", 0.491, 0.7259, 0.0393], ["Ca", 0.5159, 0.4632, 0.3953], ["O", 0.8659, 0.1441, 0.6612], ["Ca", 0.2674, 0.0982, 0.7824], ["La", 0.1952, 0.5724, 0.1382], ["O", 0.1484, 0.9324, 0.0569], ["La", 0.2648, 0.9389, 0.4737], ["O", 0.5572, 0.6168, 0.488], ["O", 0.8232, 0.6328, 0.6755], ["O", 0.3496, 0.2734, 0.1925], ["O", 0.9438, 0.9568, 0.8614], ["O", 0.349, 0.4387, 0.4977], ["O", 0.1803, 0.9714, 0.6536], ["La", 0.2685, 0.0957, 0.2189], ["O", 0.8416, 0.7332, 0.9353], ["O", 0.7408, 0.3087, 0.803], ["O", 0.4218, 0.8276, 0.3937], ["La", 0.0348, 0.084, 0.9869], ["La", 0.0511, 0.7968, 0.9408], ["Ca", 0.7846, 0.0095, 0.5094], ["O", 0.5959, 0.1442, 0.9126], ["La", 0.5301, 0.7964, 0.5571], ["O", 0.4302, 0.9546, 0.6088], ["O", 0.1038, 0.1728, 0.8408], ["La", 0.9815, 0.3268, 0.1467]]}, "run_times": ["r²SCAN and HSE06 on the channel's crystal in our DFT code (8 atoms): 44 s on 16 vCPUs (Intel Xeon).", "melt, quench and vibrations of the glass with PET-MAD, 6 runs (99 atoms): 762 to 4,415 s each on 4 vCPUs (AMD EPYC, Intel Xeon).", "r²SCAN relaxation of the glass in our DFT code, 6 runs (99 atoms): 246 to 858 s each on 16 vCPUs (AMD EPYC, Intel Xeon).", "levels of the glass in our DFT code, once with HSE06 and twice with dielectric-dependent PBE0, 6 runs (99 atoms): 327 to 1,084 s each on 16 vCPUs (AMD EPYC, Intel Xeon).", "melt and quench of the insulator on the channel with PET-MAD, 10 runs (219 atoms): 725 to 1,985 s each on 16 vCPUs (AMD EPYC, Intel Xeon).", "r²SCAN relaxation of the stack in our DFT code, 10 runs (219 atoms): 311 to 862 s each on 16 vCPUs (AMD EPYC, Intel Xeon)."]}